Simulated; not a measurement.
{"formula": "Sc2Pt3AuSi4", "space_group": "P-4m2", "property": "plasma frequency and Fermi velocity", "method": {"name": "r²SCAN", "program": "The DFT code and BoltzTraP2 26.3.1", "known_error": "In our tests on 28 metals, its plasma frequencies missed the measured ones by 13% in the median and were mostly too high, most of all in the magnets Fe and FeSn, at 1.7 and 2.6 times the measured."}, "notes": ["BoltzTraP2 interpolated the bands from 315 irreducible k-points. The sums over the Fermi surface are at 300 K, without spin–orbit coupling. The plasma frequency is Drude's, unscreened. All electrons are taken to have one mean free path λ, which isn't calculated. Correlations that make electrons heavier are left out."], "structure": {"cell": {"a": 4.075, "c": 10.017}, "sites": [["Sc", "2g", 0, 0.5, 0.2501], ["Pt", "1a", 0, 0, 0], ["Pt", "2g", 0, 0.5, 0.6266], ["Au", "1b", 0.5, 0.5, 0], ["Si", "1c", 0.5, 0.5, 0.5], ["Si", "1d", 0, 0, 0.5], ["Si", "2g", 0, 0.5, 0.8579]], "relaxed_in": "r²SCAN", "starting_structure": "a calculated one from the Alexandria database"}, "values": {"plasma_frequency_eV": 5.03, "rms_fermi_velocity_1e5_m_per_s": 6.71, "resistivity_times_mean_free_path_1e-16_ohm_m2": 13.4, "lowest_plasma_frequency_eV": 4.09, "highest_plasma_frequency_eV": 5.44, "resistivity_times_mean_free_path_along_best_axis_1e-16_ohm_m2": 11.5, "resistivity_times_mean_free_path_along_worst_axis_1e-16_ohm_m2": 20.3}, "ground_state": {"method": "r²SCAN", "program": "dft", "energy_above_hull_meV_per_atom": 50, "magnetic_order": "none"}, "notes_on_the_results": {"notes": ["The plasma frequency is 5.44 eV in the ab plane and 4.09 along c, with a root mean square of 5.03. On their own k-mesh, these sums have 0.36 states per eV and atom at the Fermi level.", "The resistivity times λ is 11.5 × 10⁻¹⁶ Ω m² in the ab plane and 20.3 along c, with a harmonic mean of 13.4."]}, "run_times": {"this_property": ["r²SCAN single point with band energies (10 atoms, 256 k-points, bands at 56 k-points): 24 s on 4 vCPUs (AMD EPYC).", "r²SCAN single point with band energies, 4 runs (10 atoms, 256 k-points): from 12 s (bands at 135 k-points) to 22 s (bands at 320 k-points) on 16 vCPUs (AMD EPYC), summing to 72 s.", "BoltzTraP2, band interpolation and Boltzmann transport, 3 runs (10 atoms, 6 bands): from 5 s (56 irreducible k-points) to 6 s (135 irreducible k-points) on 4 vCPUs (AMD EPYC), summing to 16 s.", "Together these used 22 vCPU-minutes."]}}